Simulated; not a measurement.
{"formula": "Nb5AlSn2", "space_group": "I4/mcm", "property": "surface energy and work function", "of": {"face": "(1 0 1)", "termination": "Nb, with Sn at 0.45 Å beneath it as cut"}, "method": {"name": "r²SCAN on a slab", "program": "dft", "known_error": "In our r²SCAN tests, work functions were 0.2 eV too low on average and up to 0.7 (37 faces of 16 crystals), and five elements' mean surface energies within 21% of measurement; compounds' are untested."}, "notes": ["The surface stress is rough: in our test on one face of a metal, it went from 0.8 to 1.9 N/m with the mesh and the thickness.", "The cut breaks 23.6 Nb–Nb (2.58 to 3.46 Å), 18.9 Nb–Sn (2.84 to 3.04 Å), 6.3 Nb–Al (2.77 Å) and 1.6 Al–Al (2.58 Å) bonds per nm², for the two new faces together.", "The slab is bare and stoichiometric. A learned potential (PET-OMat) chose its cut and starting positions, from which r²SCAN relaxed it. A reconstruction may have been missed, and no other thickness was tried.", "The values leave out spin–orbit coupling."], "structure": {"cell": {"a": 10.691, "c": 5.169}, "sites": [["Nb", "4b", 0, 0.5, 0.25], ["Nb", "16k", 0.0715, 0.2175, 0], ["Al", "4a", 0, 0, 0.25], ["Sn", "8h", 0.1683, 0.6683, 0]], "relaxed_in": "r²SCAN", "starting_structure": "a calculated one from the Materials Cloud three-dimensional crystals database, as copied in the data set Massive Atomic Diversity", "slab": {"atoms": 48, "thickness_A": 14.0, "surface_cell": {"a": 7.99, "b": 7.99, "gamma": 84.0}}}, "values": {"surface_energy_J_per_m2": 1.93, "work_function_eV": 4.09, "tensile_surface_stress_averaged_over_directions_N_per_m": 1.5, "outer_atoms_move_out_from_slab_middle_A": {"Nb": -0.46}}, "ground_state": {"method": "r²SCAN", "program": "dft", "energy_above_hull_meV_per_atom": 0, "magnetic_order": "none"}, "run_times": {"this_property": ["The learned potential PET-OMat, first guess at the structure, which DFT may not use (16 atoms): 13 s on 4 vCPUs (Intel Xeon).", "The learned potential PET-OMat, screening and relaxations of candidate slabs, 3 runs (at most 112 atoms): from 78 s (1 face) to 3.4 min (12 faces) on 16 vCPUs, summing to 6.3 min.", "r²SCAN relaxation in a fixed cell (48 atoms, 25 k-points, cell with vacuum, 7 steps): 68 s on 16 vCPUs (AMD EPYC).", "r²SCAN single point (48 atoms, 49 k-points, cell with vacuum): 74 s on 16 vCPUs (AMD EPYC).", "r²SCAN single point, 3 runs (16 atoms): from 3.0 min (1,089 k-points) to 4.1 min (858 k-points) on 4 vCPUs, summing to 10 min.", "r²SCAN relaxation in a fixed cell, 2 runs (32 atoms, cell with vacuum): 45 s (28 k-points, 8 steps) and 50 s (49 k-points, 7 steps) on 16 vCPUs (AMD EPYC).", "r²SCAN single point, 2 runs (32 atoms, cell with vacuum): 34 s (66 k-points) and 56 s (121 k-points) on 16 vCPUs (AMD EPYC).", "Together these used 3.8 vCPU-hours.", "These runs were for 3 cuts of its faces together."]}}